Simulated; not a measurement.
{"material": "amorphous Sb₅₈Te₄₂", "nominal_atomic_percent": {"Sb": 58.0, "Te": 42.0}, "how_its_cells_were_made": "A learned potential (a NEP) cooled 6 melts of about 100 atoms (starting temperature 1200 K) at 2.1 to 6.3 K/ps, under 0.3 GPa, and another, PET-MAD, annealed them. VASP, in r²SCAN+rVV10 without spin, then relaxed each glass's atoms and volume at 0 K. The melts were cooled under a load, which was chosen to bring six trial glasses near their measured densities. So fast a quench leaves more disorder than a real glass has, and the composition may really crystallise or unmix.", "cells": 6, "density": {"method": "The volume that VASP's r²SCAN+rVV10 gave after the learned potential's quench.", "known_error": "It was about 4% under the measured density in 32 chalcogenide glasses and films.", "g_per_cm3": 6.03}, "thermal_conductivity": {"method": "Calculated by the harmonic theory of Allen and Feldman, in r²SCAN+rVV10 without spin, by our plane-wave PAW DFT code. That relaxed each cell's atoms again at its volume, to 0.003 eV/Å, and found its force constants by perturbation theory, at 300 eV and Γ. They were interpolated to 4×4×4 wavevectors. The long-ranged forces of the Born charges are left out in every cell, where the filled and empty levels at that k-point, which may be a defect's, lie within 0.5 eV, and the levels there are smeared by 0.05 eV. A mode's diffusivity sums its couplings to the others by the heat flux, and we gave that sum's delta function a Gaussian's standard deviation of 0.26 to 0.28 meV, which is four spacings of the lower half of the modes. The modes have Bose–Einstein statistics, and the structure is frozen at every temperature. Anharmonicity, the long free paths of sound waves, any electrons' heat and a film's interfaces are left out.", "known_error": "It usually reads low, and it failed its check on changes. For about 35 chalcogenide glasses and films at room temperature, it gave a median of about 0.75 of the measured value, and 0.6 to 1.15 for eight in ten. Most bulk selenides read about 0.7, as did Ge₂Sb₂Te₅, the best-measured film, while one laboratory's films and two Te-rich glasses mostly read high. It followed the changes among bulk Ge–Ga–Se glasses, but among like tellurides it did worse than assuming none. Other temperatures are unchecked, and many such glasses soften or crystallise below 600 K.", "numerical_tests": "In tests on about ten chalcogenide cells, another k-point moved the value at 300 K by up to 4%, and the recommended 500 eV by about 1% at most. Leaving out the Born charges' forces lowered it by 2 to 6%. VASP's force constants, with our own sum, gave 7% more in one cell. Twice the atoms moved GeSe₂'s by −1 ± 3%.", "cautions": ["Some of these results are doubtful; see the notes after them."], "at_300_k_w_per_m_k": 0.168, "its_standard_error_over_the_cells": 0.006, "by_cell_at_300_k_w_per_m_k": {"1": 0.162, "2": 0.17, "3": 0.147, "4": 0.181, "5": 0.163, "6": 0.184}, "thermal_diffusivity_at_300_k_mm2_per_s": 0.142, "by_temperature_w_per_m_k": {"100 K": 0.157, "150 K": 0.164, "200 K": 0.166, "250 K": 0.167, "300 K": 0.168, "400 K": 0.169, "500 K": 0.169, "600 K": 0.169}, "notes_on_the_results": {"cautions": ["In cell 2, some interpolated modes away from Γ are imaginary, and are left out."]}}, "minimum_thermal_conductivity": {"method": "Cahill and Pohl's formula, for comparison, with the speeds of sound from Voigt's averages of VASP's r²SCAN+rVV10 elastic constants. For those a learned potential proposed how the ions follow a strain.", "known_error": "It reads high. For about 35 chalcogenides, the value at 300 K was a median 1.3 times the measured one, and 1.1 to 2.1 for eight in ten. Such cells' Young's moduli average about 14% under the measured ones, so the speeds are probably a little low.", "longitudinal_and_transverse_speeds_km_per_s": [2.32, 1.27], "at_300_k_w_per_m_k": 0.25, "at_high_temperature_w_per_m_k": 0.26}, "thermodynamics": {"method": "Our harmonic sums over the same r²SCAN+rVV10 modes of our DFT code, at constant volume.", "known_error": "They weren't checked against measurements. They leave out anharmonicity, expansion, the glass transition and the configurational entropy.", "heat_capacity_j_per_g_k": {"100 K": 0.17, "150 K": 0.186, "200 K": 0.192, "250 K": 0.195, "300 K": 0.197, "400 K": 0.198, "500 K": 0.199, "600 K": 0.2}, "vibrational_entropy_at_300_k_j_per_k_and_mole_of_atoms": 50.1, "zero_point_energy_mev_per_atom": 17.0}, "vibrations": {"method": "Our sums over the same harmonic r²SCAN+rVV10 modes and Allen–Feldman diffusivities of our DFT code, with the cells pooled. A participation ratio is 1 where all atoms share a mode's energy equally.", "known_error": "They weren't checked against measurements. In four cells of various glasses, VASP's wavenumbers agreed within about 5 cm⁻¹ (root mean square). So small a cell describes the lowest band poorly, and overstates a localised mode's participation ratio.", "columns": ["per cent of the modes", "their mean diffusivity in mm²/s", "per cent of the conductivity at 300 K", "their mean participation ratio at Γ"], "by_wavenumber_per_cm": {"0 to 20": [3.3, 0.516, 12.4, 0.41], "20 to 40": [12.9, 0.29, 27.0, 0.53], "40 to 60": [17.3, 0.205, 25.5, 0.52], "60 to 80": [15.5, 0.147, 16.3, 0.47], "80 to 100": [9.0, 0.087, 5.6, 0.27], "100 to 120": [6.9, 0.051, 2.5, 0.17], "120 to 140": [10.5, 0.053, 3.9, 0.24], "140 to 160": [16.4, 0.049, 5.5, 0.28], "160 to 180": [8.0, 0.025, 1.4, 0.17], "180 to 200": [0.2, 0.0, 0.0, 0.03]}}, "notes_on_the_results": {"remarks": ["6 of the 6 melts showed Bragg peaks at first, and ended amorphous only when cooled again, faster."]}, "run_times": ["r²SCAN+rVV10 relaxation, perturbation theory and Allen–Feldman sums in our DFT code, 6 runs (100 atoms): 2,188 to 3,225 s each on 16 vCPUs (AMD EPYC)."]}